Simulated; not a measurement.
{"formula": "Ce2CoIn8", "space_group": "P4/mmm", "property": "surface energy and work function", "of": {"face": "(0 0 1)", "termination": "half a plane of Co, with 2 In at 1.44 Å beneath it as cut"}, "method": {"name": "r²SCAN on a slab", "program": "dft"}, "notes": ["The cut leaves half of one plane on each side, and a face that ends in a whole plane can have very different values.", "The cut breaks 18.4 Co–In (2.74 Å) and 9.2 In–In (2.87 Å) bonds per nm², for the two new faces together.", "The slab is bare and stoichiometric. A learned potential (PET-OMat) chose its cut and starting positions, from which r²SCAN relaxed it.", "The remaining notes are on the crystal's structure and ground state.", "r²SCAN leaves the 4f electron of trivalent Ce at the Fermi level, which can make an insulator a metal. A partly filled 4f shell has several states in r²SCAN, and a calculation can end in one that is up to 0.1 eV per atom above the lowest.", "r²SCAN can give a metal moments that are too large, or that the real one lacks, and can choose the wrong order."], "caution": "Some of these results are doubtful; see the notes after them.", "values": {"surface_energy_J_per_m2": null, "work_function_eV": null}, "structure": {"cell": {"a": 4.657, "c": 12.237}, "sites": [["Ce", "2g", 0, 0, 0.3044], ["Co", "1a", 0, 0, 0], ["In", "2e", 0, 0.5, 0.5], ["In", "2h", 0.5, 0.5, 0.3064], ["In", "4i", 0, 0.5, 0.1174]], "relaxed_in": "r²SCAN", "starting_structure": "a measured one from the Crystallography Open Database", "slab": {"atoms": 44, "thickness_A": 12.2, "surface_cell": {"a": 6.59, "b": 13.17, "gamma": 90.0}}}, "ground_state": {"method": "r²SCAN", "program": "dft", "energy_above_hull_meV_per_atom": 0, "magnetic_order": "antiferromagnetic"}, "notes_on_the_results": {"notes": ["Those differ slightly, which adds to the error of any difference between the runs, and can by itself fail a check.", "The slab, or the cell that it's set against, may not have kept the crystal's state of spins and orbitals. So its figures are unreliable, and none is given as a value."], "on_the_method": {"known_error": "None applies, since it gives no value."}}, "run_times": {"this_property": ["The learned potential PET-OMat, first guess at the structure, which DFT may not use (22 atoms): 10 s on 4 vCPUs (AMD EPYC).", "The learned potential PET-OMat, screening and relaxations of candidate slabs, 3 runs (at most 96 atoms): from 34 s (1 face) to 3.2 min (9 faces) on 16 vCPUs, summing to 5.7 min.", "r²SCAN relaxation in a fixed cell, unfinished, 2 runs (88 atoms, 12 k-points, spin-polarised, cell with vacuum): 5.0 h each on 32 vCPUs (AMD EPYC).", "r²SCAN relaxation in a fixed cell, with its SCF unconverged (88 atoms, 12 k-points, spin-polarised, cell with vacuum): 47 min on 32 vCPUs (Intel Xeon).", "r²SCAN relaxation in a fixed cell, with its SCF unconverged (44 atoms, 18 k-points, spin-polarised, cell with vacuum): 45 min on 16 vCPUs (AMD EPYC).", "r²SCAN relaxation in a fixed cell, out of memory (88 atoms, 12 k-points, spin-polarised, cell with vacuum): 5 s on 32 vCPUs (AMD EPYC).", "r²SCAN relaxation in a fixed cell, 3 runs (spin-polarised, cell with vacuum): from 11 min (22 atoms, 36 k-points, 4 steps) to 2.6 h (66 atoms, 12 k-points, 5 steps) on 16 vCPUs (AMD EPYC), summing to 3.8 h.", "r²SCAN relaxation in a fixed cell (44 atoms, 18 k-points, spin-polarised, cell with vacuum, 6 steps): 2.7 h on 32 vCPUs (AMD EPYC).", "r²SCAN single point, 2 runs (spin-polarised, cell with vacuum): 7.0 min (22 atoms, 81 k-points) and 55 min (44 atoms, 45 k-points) on 16 vCPUs (AMD EPYC).", "r²SCAN single point, 2 runs (spin-polarised): 47 s (22 atoms, 486 k-points) and 1.9 min (44 atoms, 270 k-points) on 16 vCPUs.", "r²SCAN single point, with its SCF unconverged, 2 runs (66 atoms, 30 k-points, spin-polarised, cell with vacuum): 78 min to 1.7 h each on 32 vCPUs (AMD EPYC).", "r²SCAN single point, out of memory (66 atoms, 30 k-points, spin-polarised, cell with vacuum): 5 s on 32 vCPUs (AMD EPYC).", "Together these used 621 vCPU-hours.", "These runs were for 5 cuts of its faces together."]}}